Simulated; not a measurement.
{"formula": "Ba4Ir6O19", "space_group": "I23", "property": "a calculation that gave no result", "of": {"calculation": "the Raman spectrum"}, "method": {"name": "the Raman spectrum, for the crystal as relaxed in r²SCAN", "program": "dft"}, "notes": ["The remaining notes are on the crystal's structure and ground state.", "Without a U, r²SCAN can turn an insulating oxide or halide with moments into a metal.", "The magnetic orders were compared without spin–orbit coupling, which is strong on Ir, and can change which is lowest.", "r²SCAN can give a metal moments that are too large, or that the real one lacks, and can choose the wrong order."], "caution": "The crystal's structure or ground state is in some doubt; see the notes after the results.", "structure": {"cell": {"a": 9.435}, "sites": [["Ba", "8c", 0.1544, 0.1544, 0.1544], ["Ir", "12e", 0.1597, 0.5, 0], ["O", "2a", 0, 0, 0], ["O", "12d", 0.3634, 0, 0], ["O", "24f", 0.0093, 0.2962, 0.6533]], "relaxed_in": "r²SCAN", "starting_structure": "a guess, made by putting other elements into another crystal's structure, and relaxing or resizing it with learned potentials"}, "ground_state": {"method": "r²SCAN", "program": "dft", "energy_above_hull_meV_per_atom": 0, "magnetic_order": "antiferromagnetic"}, "notes_on_the_results": {"notes": ["It was stopped before it finished.", "The remaining notes are on the crystal's structure and ground state.", "Spin–orbit coupling takes the ground state's density of states at the Fermi level from 0.28 to 0.46 per eV per atom.", "By the formula's charges, its Ir has four 5d electrons, and in an octahedron spin–orbit coupling usually leaves such an ion with no moment (J = 0). So the real crystal may well have no moments on Ir, and no order of them. In our tests K₂OsBr₆ and Ba₂YIrO₆ kept their moments even with the coupling, though both are really non-magnetic (Warzanowski et al., doi:10.1103/PhysRevB.108.125120, 2023; and Hammerath et al., arXiv:1707.06027, 2017).", "Spin–orbit coupling takes the ground state's largest spin moment from 0.44 to 0.22 μB."]}, "run_times": {"this_calculation": ["r²SCAN finite-difference Γ-point phonons with their ground state, unfinished (58 atoms, 108 k-points, spin-polarised): 20 h on 16 vCPUs (AMD EPYC)."]}}